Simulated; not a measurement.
{"property": "capture of carriers at a defect's level", "host": "β-Si₃N₄", "formula": "Si3N4", "space_group": "P6_3/m", "defect": "Ti on a site of Si", "symbol": "Ti_Si", "level": "(0/-1)", "series": ["Capture at the levels of Ti_Si in β-Si₃N₄", "Capture at the (0/-1) level of Ti_Si in β-Si₃N₄, alone and with a neighbouring defect", "Capture at the (0/-1) level of defects on a site of Si in β-Si₃N₄", "Capture at the (0/-1) level of Ti on a cation's site, in several hosts"], "method": "Every value is calculated by DFT, and not measured, in our plane-wave PAW DFT code. Each is under its method's name: the screened hybrid HSE06; DD-r²SCAN, which is r²SCAN with a share of 1/ε∞ = 0.248 of unscreened exact exchange; the middle-range hybrid HISS; or plain r²SCAN, whose gap is too narrow. The cell has 168 sites, on r²SCAN's lattice, with one mean-value k-point and smooth cutoffs centred on 480 eV (HSE06 and HISS) and 510 eV (DD-r²SCAN and r²SCAN). Each charge's start came from a search of many sites, shapes and spins in r²SCAN and HSE06, on an earlier build. HSE06 relaxed those starts. To find two states that a downhill path joins, one charge's structure is then given the other charge and relaxed. Each method relaxed both states at those spins, and followed each along the line through the minima, with closed shells kept unpolarised. Lower electronic states were searched for at both minima's structures, and not at the other points. The points take a looser SCF tolerance than the default, which moved a test's energy by under 0.2 meV. Where the carrier leaves its orbital on the defect, the difference of the two curves is extended as a straight line. Levels have Kumagai and Oba's correction (Phys. Rev. B 89, 195205), and count from that method's own band edges. The ions beyond the cell are added, as a second vibration that a point charge displaces, to the relaxation energies, Huang–Rhys factors, light, barriers and cross-sections. Cross-sections follow Alkauskas, Yan and Van de Walle (Phys. Rev. B 90, 075202), on each method's anharmonic curves. All take HSE06's electron–phonon coupling with the bands within 26 meV of the edge, uncorrected for the cell's charge, and a point charge's Sommerfeld factor at HSE06's harmonic mean mass. That analysis is by our own code. There is no spin–orbit coupling, dispersion term, vibrational entropy or narrowing of the gap by vibrations.", "lab_check": {"result": "This kind missed most of the marks that were set before it was compared with measurements. Only its levels passed. The figures are HSE06's, mostly for Si, Ge and GaN, and no gate oxide or silicon nitride was checked.", "levels": "Passed in HSE06 and DD-r²SCAN, and missed in the other two. 55 of 57 were found, and missed by 0.13 eV on average (10% of the gap), and by up to 0.67. DD-r²SCAN's missed by 0.13, HISS's by 0.18 and r²SCAN's by 0.28. Differences within a host missed by 0.14 eV, which is 90% of their mean size, though those over 0.2 eV had the right sign in 93% of pairs. The only three in oxides (Ga₂O₃ and ZnO) were all about 0.4 eV too shallow (34 to 71% of their depth). HSE06's gaps of GaN and AlN are 8% too narrow, and the other hybrids' 5 to 16% too wide. Oxides' gaps may be further off.", "relaxation_energies": "Missed. 20 were too large by 0.17 eV on average (53% of the measured mean), as an offset and not a factor, and the other hybrids' were larger still. In GaN about 0.07 eV of that comes from how the measured ones are defined. Changes within a host were good to 28%, and those over 0.1 eV had the right sign in 96% of pairs. Ten phonon energies were 37% too low, largely as they leave out the ions beyond the cell.", "light": "Missed. All 16 energies were too low, by 0.45 eV on average (17%; DD-r²SCAN's missed by 12% and HISS's by 11%) and by up to 1.3 in ZnO, though changes over 0.2 eV within a host all had the right sign. Ten widths in GaN were within 11% on average, but their order was unreliable.", "cross_sections": "Missed badly. 30 of 44 got a value. The 16 that release under three times their relaxation energy were off by a median factor of 10, and by up to 10⁵. The other 14 were off by a median factor of about 6,000, and by up to 10¹⁰ or more, nearly all too low, as were all 7 at attractive centres.", "barriers": "Missed. The cross-sections' own had a value for only 11, which missed by 0.02 eV on average, or as much as their size. Of the 16 classical barriers on the curves, 8 were under 0.1 eV, and the rest were 0.12 to 2.3 eV. So a high barrier or a small cross-section here doesn't show that the real capture is slow."}, "known_error": "A random sample, of 69 levels of 25 defects, was repeated in HSE06 in a cell about twice as large, at one k-point. In gaps over 2 eV the levels moved by 0.3% of the gap on average, the relaxation energies by 1.5% of their mean and the barriers by 5% of theirs. In narrower gaps those were 1.3%, 7% and 27%, the last mostly in a few cases. Cross-sections typically moved under twofold, but at worst by over 10⁵ (in Ge). By the later, fuller set of those repeats, about one in nine distances between the minima, and one in seven Huang–Rhys factors, moved by 10% or more. Searching 26 crossings in all coordinates changed their barriers by about 20% of their mean, and lowered 5 by over 0.1 eV. In a small cell, VASP's HSE06 repeated 172 sums of the two relaxation energies to 0.3% of their mean in the wider gaps, and to 0.5% in the narrower. In one more it ended in another electronic state, and was 55% higher. A barrier that rests on an extended curve is rough. Searching 61 defects again, with three times the random moves, found a lower state at 7 of their 183 stable charges (4%).", "definitions": "Q is the mass-weighted distance along the straight line from the higher charge's minimum (x = 0) to the lower's (x = 1). A charge's relaxation energy is its energy at the other's structure above its own minimum. Its phonon energy is from the cell's curvature along Q about that minimum, and its Huang–Rhys factor counts the phonons in its relaxation. A barrier on the curves is the least classical energy at which the two states meet, with the carrier at its band's edge. Tunnelling or a crossing off the line can make a real activation energy far lower, and a repulsive centre's field adds to it. Marcus's is (released − λ)²/4λ, for the mean relaxation energy λ, where the two are within twofold. A capture is inverted if it releases more than the final charge's relaxation energy. Light's energies are vertical ones, between the level and that band's edge. They're given where they lie in the gap and both charges keep the carrier on the defect, and don't show that it glows. A width is at half height, for a Gaussian. It takes one vibration along the line for all those in the cell, and so is narrower than they would give wherever soft and stiff ones both take part. A cross-section is for direct capture by many phonons alone, into one final structure, and is the coefficient over √(3kT/m), with the density-of-states mass. It leaves out capture through excited or hydrogen-like states, other vibrations, Auger capture and light, so a real one can be far larger. The carrier is taken to be in its band, though many oxides trap holes by themselves. A host's atom between the sites, with an empty site beside it, has sometimes just swung aside by about 1 Å, with its bonds whole. A small v is a vacancy.", "band_gap_eV": {"HSE06": 5.77, "DD-r²SCAN": 6.95, "HISS": 6.62, "r²SCAN": 4.99}, "level_above_valence_band_eV": {"HSE06": 3.58, "DD-r²SCAN": 4.0, "HISS": 3.75, "r²SCAN": 3.2}, "distance_between_the_minima_u½Å": {"HSE06": 1.05, "DD-r²SCAN": 1.02, "HISS": 0.98, "r²SCAN": 1.12}, "longest_move_of_an_atom_Å": {"HSE06": 0.09, "DD-r²SCAN": 0.09, "HISS": 0.09, "r²SCAN": 0.11}, "part_of_each_relaxation_energy_from_ions_beyond_the_cell_eV": 0.21, "states": [{"charge": 0, "net_spin_μB": 0, "structure_in_HSE06": "One Ti lies on a 4-fold site of Si, with 4 N at 1.87 to 1.88 Å.", "relaxation_energy_eV": {"HSE06": 0.78, "DD-r²SCAN": 0.82, "HISS": 0.85, "r²SCAN": 0.73}, "phonon_energy_meV": {"HSE06": 67, "DD-r²SCAN": 72, "HISS": 77, "r²SCAN": 61}, "Huang_Rhys_factor": {"HSE06": 10.0, "DD-r²SCAN": 10.0, "HISS": 10.0, "r²SCAN": 10.0}}, {"charge": -1, "net_spin_μB": 1, "structure_in_HSE06": "One Ti lies on a 4-fold site of Si, with 4 N at 1.93 to 1.99 Å.", "relaxation_energy_eV": {"HSE06": 0.76, "DD-r²SCAN": 0.81, "HISS": 0.85, "r²SCAN": 0.7}, "phonon_energy_meV": {"HSE06": 64, "DD-r²SCAN": 69, "HISS": 73, "r²SCAN": 58}, "Huang_Rhys_factor": {"HSE06": 10.0, "DD-r²SCAN": 10.0, "HISS": 10.0, "r²SCAN": 10.0}}], "electron_capture": {"reaction": "Ti_Si(0) + e⁻ → Ti_Si(-1)", "centre": "neutral", "energy_released_eV": {"HSE06": 2.19, "DD-r²SCAN": 2.95, "HISS": 2.87, "r²SCAN": 1.79}, "Marcus's_barrier_eV": {"HSE06": 0.65, "DD-r²SCAN": 1.4, "HISS": 1.19, "r²SCAN": 0.4}, "emitted_light_eV": {"HSE06": 1.42, "DD-r²SCAN": 2.14, "HISS": 2.02, "r²SCAN": 1.09}, "its_width_at_0_K_eV": {"HSE06": 0.59, "DD-r²SCAN": 0.62, "HISS": 0.65, "r²SCAN": 0.55}, "absorbed_light_that_frees_the_carrier_eV": {"HSE06": 2.96, "DD-r²SCAN": 3.77, "HISS": 3.72, "r²SCAN": 2.52}, "direct_multiphonon_cross_section_at_300_K_cm²": {"HSE06": 1.8e-18, "DD-r²SCAN": 4.3e-22, "HISS": 5.9e-21, "r²SCAN": 3.9e-17}, "its_range_among_the_hybrids_in_decades": 3.6, "in_HSE06": {"coupling_eV_per_u½Å": 0.11, "coupling_taken_at": "Ti_Si(-1)", "Sommerfeld_factor_at_300_K": 1.0, "coefficient_at_300_K_cm³_per_s": 2.5e-11, "cross_section_cm²": {"150 K": 1.7e-18, "450 K": 3.2e-18}, "its_activation_energy_near_300_K_eV": 0.02}}, "hole_capture": {"reaction": "Ti_Si(-1) + h⁺ → Ti_Si(0)", "centre": "attractive", "energy_released_eV": {"HSE06": 3.58, "DD-r²SCAN": 4.0, "HISS": 3.75, "r²SCAN": 3.2}, "barrier_on_the_curves_eV": {"HSE06": "over 2.5", "DD-r²SCAN": "over 2.5", "HISS": "over 2.5"}, "Marcus's_barrier_eV": {"HSE06": "over 2.5", "DD-r²SCAN": "over 2.5", "HISS": 2.47, "r²SCAN": 2.14}, "emitted_light_eV": {"HSE06": 2.8, "DD-r²SCAN": 3.18, "HISS": 2.9, "r²SCAN": 2.47}, "its_width_at_0_K_eV": {"HSE06": 0.59, "DD-r²SCAN": 0.62, "HISS": 0.64, "r²SCAN": 0.56}, "absorbed_light_that_frees_the_carrier_eV": {"HSE06": 4.34, "DD-r²SCAN": 4.81, "HISS": 4.61, "r²SCAN": 3.9}, "doubts_on_the_cross_section": "In HSE06 the capture releases over three times its relaxation energy, where one vibration gives far too little, and other routes usually take over. An attractive centre often captures much faster through its hydrogen-like states.", "direct_multiphonon_cross_section_at_300_K_cm²": {"HSE06": "under 1e-24", "DD-r²SCAN": "under 1e-24", "HISS": "under 1e-24", "r²SCAN": "under 1e-24"}, "in_HSE06": {"coupling_eV_per_u½Å": 0.018, "coupling_taken_at": "Ti_Si(0)", "Sommerfeld_factor_at_300_K": 21.0}}, "agreement_between_methods": {"the_level_lies": {"in the gap's upper half": "HSE06, DD-r²SCAN, HISS and r²SCAN"}, "the_lower_barrier_on_the_curves_is": {"the electron's": "HSE06, DD-r²SCAN, HISS and r²SCAN"}, "the_electron's_capture_is": {"inverted": "HSE06, DD-r²SCAN, HISS and r²SCAN"}, "the_hole's_capture_is": {"inverted": "HSE06, DD-r²SCAN, HISS and r²SCAN"}, "range_of_λ_among_the_hybrids_as_percent_of_its_mean": 10}, "atoms_in_HSE06": {"orbital_that_takes_the_carrier": "By Löwdin's projections at x = 0.5 and one k-point, which can make like atoms differ, it has 82% on Ti1 (mostly d), and 0% on the half of the atoms that is furthest from the defect.", "bonds_and_near_distances_that_change_most_Å_from_0_to_-1": ["N4–Ti1 1.877 → 1.986", "N5–Ti1 2.986 → 2.886", "N1–Ti1 1.870 → 1.935", "N2–Ti1 1.872 → 1.931", "N3–Ti1 1.872 → 1.931", "N3–Si1 1.706 → 1.666"], "columns": "atom | place at x = 0, in Å from the defect's middle | move to x = 1, in Å | moments at x = 0 and 1, in μB | Bader charges likewise", "nearest_atoms": ["Ti1 | 0.00 0.00 0.00 | 0.09 -0.02 0.00 | 0.00 0.80 | 2.16 1.89", "N1 | -0.31 -1.84 0.00 | 0.01 -0.07 0.00 | 0.00 0.02 | -2.13 -2.23", "N2 | 0.81 0.53 1.60 | 0.03 0.00 0.09 | 0.00 0.02 | -2.14 -2.25", "N3 | 0.81 0.53 -1.60 | 0.03 0.00 -0.09 | 0.00 0.02 | -2.14 -2.25", "N4 | -1.73 0.74 0.00 | 0.00 0.03 0.00 | 0.00 0.02 | -2.14 -2.25", "Si1 | -0.07 0.01 -2.97 | 0.00 0.01 -0.02 | 0.00 0.01 | 3.19 3.19", "N5 | 2.46 -1.70 0.00 | -0.01 0.01 0.00 | 0.00 0.00 | -2.39 -2.39"]}, "curves_in_HSE06": {"columns": "x | Q in u½Å | the cell's energy in eV above its own minimum, of Ti_Si(0) | of Ti_Si(-1). Brackets mark a point that the curve leaves out, as one charge's electrons are changing their state there or before it, and a dash one that wasn't obtained.", "points": ["-1.98 | -2.09 | 2.612 | (5.003)", "-1.48 | -1.55 | 1.410 | 3.462", "-0.98 | -1.04 | 0.610 | 2.218", "-0.49 | -0.51 | 0.146 | 1.242", "0.00 | 0.00 | 0.000 | 0.557", "0.25 | 0.26 | 0.037 | 0.312", "0.50 | 0.53 | 0.146 | 0.138", "0.75 | 0.79 | 0.325 | 0.034", "1.00 | 1.05 | 0.571 | 0.000", "1.50 | 1.58 | 1.260 | 0.137", "2.06 | 2.17 | 2.297 | 0.594", "2.63 | 2.77 | 3.660 | 1.393", "3.25 | 3.42 | 5.410 | 2.591"]}, "host_crystal": {"primitive_cell_Å": ["0.0000 0.0000 -2.9061", "3.8027 -6.5865 0.0000", "-7.6055 0.0000 0.0000"], "supercell_matrix": [[0, 2, 1], [0, 1, -1], [-4, -1, 0]], "nearest_image_Å": 13.2, "means_over_directions_in_r²SCAN": {"optical_permittivity": 4.02, "static_permittivity": 7.75, "mean_longitudinal_optical_phonon_meV": 130}, "masses_of_one_band_and_valley_in_HSE06": {"electron": {"density_of_states": 0.71, "harmonic_mean": 0.47}, "hole": {"density_of_states": 1.0, "harmonic_mean": 0.96}}}, "run_times": ["HSE06 relaxation and search for lower electronic states in our DFT code, 3 runs (168 atoms): 17 to 23 s each on one H100.", "HSE06 in our DFT code: both charges' relaxations, the points of both curves, and the searches for lower electronic states (168 atoms): 138 s on one H100.", "HSE06 relaxation of the perfect supercell, and band edges in the primitive cell, in our DFT code (168 atoms): 27 s on one H200.", "HSE06 electron–phonon couplings with the band edges in our DFT code (168 atoms): 112 s on one H100.", "DD-r²SCAN in our DFT code: both charges' relaxations, the points of both curves, and the searches for lower electronic states (168 atoms): 175 s on one H100.", "DD-r²SCAN relaxation of the perfect supercell, and band edges in the primitive cell, in our DFT code (168 atoms): 17 s on one H200.", "HISS in our DFT code: both charges' relaxations, the points of both curves, and the searches for lower electronic states (168 atoms): 183 s on one H100.", "HISS relaxation of the perfect supercell, and band edges in the primitive cell, in our DFT code (168 atoms): 37 s on one H200.", "r²SCAN in our DFT code: both charges' relaxations, the points of both curves, and the searches for lower electronic states (168 atoms): 754 s on 32 vCPUs (AMD EPYC 9755).", "r²SCAN relaxation of the perfect supercell, and band edges in the primitive cell, in our DFT code (168 atoms): 12 s on 32 vCPUs (AMD EPYC)."]}